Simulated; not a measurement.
{"formula": "Rb2KInBr4", "space_group": "P2/m", "property": "orbital make-up of the electronic states", "method": {"name": "r²SCAN+rVV10, with Löwdin's projections of the states", "program": "our DFT code", "known_error": "In our tests on 61 crystals, our DFT code and VASP agreed within 0.05 eV on a centre and 1 point on a share nine times in ten, but another choice of orbitals often changes a share by 10 to 60% of itself, and typically moves a centre by 0.1 eV, or by 0.3 for an early metal's d and 0.7 for a metal's p."}, "notes": ["Our DFT code projects the states on free atoms' orbitals, made orthogonal by Löwdin's method, and our own script averages over energy, so counts and shares are approximate.", "A shell's centre is the mean energy of the middle 80% of its filled states, over all its element's atoms, and its marks are the means around their 10% and 90% points. Its count includes its share of the bonds, so a formally empty shell has one too.", "Energies are from the valence-band top, and states are counted down to −17 eV. A shell may have gaps between its marks, so its centre is a mean and needn't be a level. Weight in a distant band can pull a mark far out, and the centre too.", "The shares of the highest filled and the lowest empty state are means over any states that are degenerate with them. Those within 0.3 eV can differ, since a flatter band nearby can outweigh that state.", "The rest of the states lies in shells that aren't named, such as most elements' outer s, or in no orbital, as between the atoms. Most metals' empty p shells aren't projected on, so their neighbours' counts and shares take in part of that weight.", "These states are calculated without spin–orbit coupling, which would split Br 4p, In 5p and Rb 4p.", "The remaining notes are on the crystal's structure and ground state.", "The gap of a halide in r²SCAN+rVV10 is typically 25 to 35% too narrow, by our tests."], "structure": {"cell": {"a": 8.177, "b": 4.74, "c": 8.237, "beta": 109.44}, "sites": [["Rb", "1a", 0, 0, 0], ["Rb", "1f", 0, 0.5, 0.5], ["K", "1e", 0.5, 0.5, 0], ["In", "1g", 0.5, 0, 0.5], ["Br", "2m", 0.2621, 0, 0.7558], ["Br", "2n", 0.2604, 0.5, 0.251]], "relaxed_in": "r²SCAN+rVV10", "starting_structure": "a calculated one from the Alexandria database"}, "values": {"filled_shells": {"Rb 4p": {"electrons_per_atom": 6.0, "centre_eV": -10.15, "lower_mark_eV": -10.2, "upper_mark_eV": -10.1}, "K 3p": {"electrons_per_atom": 6.0, "centre_eV": -12.84, "lower_mark_eV": -13.0, "upper_mark_eV": -12.8}, "In 5s": {"electrons_per_atom": 1.9, "centre_eV": -2.2, "lower_mark_eV": -3.9, "upper_mark_eV": -0.1}, "In 5p": {"electrons_per_atom": 0.8, "centre_eV": null, "lower_mark_eV": null, "upper_mark_eV": -2.0}, "Br 4p": {"electrons_per_atom": 5.7, "centre_eV": -1.94, "lower_mark_eV": -2.6, "upper_mark_eV": -1.4}}, "shares_within_0.3_eV_of_the_valence_band_top_percent": {"Br 4p": 53, "In 5s": 44, "the rest": 4}, "shares_within_0.3_eV_of_the_conduction_band_bottom_percent": {"In 5p": 63, "Br 4p": 5, "the rest": 31}, "shares_of_the_highest_filled_state_percent": {"Br 4p": 53, "In 5s": 45, "the rest": 2}, "shares_of_the_lowest_empty_state_percent": {"In 5p": 59, "Br 4p": 4, "the rest": 36}}, "ground_state": {"method": "r²SCAN+rVV10", "program": "our DFT code", "energy_above_hull_meV_per_atom": 31, "magnetic_order": "none"}, "notes_on_the_results": {"notes": ["Part of In 5p lies far down, among the s bands, which pull its lower mark down to −14.2 eV, and can pull its centre too, which comes out at −3.82 eV, so neither is given as a value.", "The highest energy at which Rb 4p holds most of the states is −10.02 eV, and the next band begins 6.05 eV above that. The highest energy at which K 3p holds most of the states is −12.77 eV, and the next band begins 2.55 eV above that."]}, "run_times": {"this_property": ["Our DFT code, r²SCAN+rVV10 single point with density of states (8 atoms, 96 k-points, 672-point k-mesh for the density of states): 28 s on 16 vCPUs (Intel Xeon)."]}}